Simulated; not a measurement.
{"formula": "CrZrNbO6", "space_group": "P4_2nm", "property": "a calculation that gave no result", "of": {"calculation": "magnetocrystalline anisotropy", "settings": {"functional": "r2SCAN", "self-consistent": false}}, "method": {"name": "magnetocrystalline anisotropy, for the crystal as relaxed in r²SCAN+U (U = 1 eV on Cr)", "program": "dft"}, "notes": ["The remaining notes are on the crystal's structure and ground state.", "In our tests on oxides, the gap in r²SCAN with a U missed measured ones by 0.5 eV on average, and was about as often too wide as too narrow.", "r²SCAN+U can choose the wrong magnetic order, or give one to a crystal that really has none."], "structure": {"cell": {"a": 4.724, "c": 9.301}, "sites": [["Cr", "2a", 0, 0, 0], ["Zr", "2a", 0, 0, 0.3303], ["Nb", "2a", 0, 0, 0.6655], ["O", "4c", 0.1875, 0.1875, 0.8337], ["O", "4c", 0.1989, 0.1989, 0.5098], ["O", "4c", 0.2002, 0.2002, 0.1609]], "relaxed_in": "r²SCAN+U (U = 1 eV on Cr)", "starting_structure": "a calculated one from the Alexandria database"}, "ground_state": {"method": "r²SCAN+U", "program": "dft", "energy_above_hull_meV_per_atom": 40, "magnetic_order": "antiferromagnetic"}, "notes_on_the_results": {"notes": ["The anisotropy is not settled, since the spins' response to spin–orbit coupling comes out unstable. An unstable response may be the method's fault, or the calculated collinear order may be no minimum."]}, "run_times": {"this_calculation": ["r²SCAN single point with force-theorem magnetic anisotropy, stopped by an error, 3 runs (36 atoms, 45 k-points, spin-polarised): 2.1 to 3.1 min each on 16 vCPUs (AMD EPYC), summing to 7.4 min."]}}